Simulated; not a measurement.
{"formula": "Ca3Ni4Si2", "space_group": "C2/m", "property": "relaxed structure and formation energy", "method": {"name": "r²SCAN", "program": "dft", "known_error": "On alloys and other crystals with few anions or none in our tests, it missed measured formation enthalpies by 0.05 eV per atom and volumes by 1.5% on average. Its competing phases and elements may have used one too. Put on one zero, their energies agreed within 0.13 meV per atom in nine of ten, but about one magnetic run in fifty ended in another state."}, "notes": ["A learned potential took the relaxation's first steps, and DFT finished it. No distortion of lower symmetry was looked for, except any that an order of spins or orbitals brings, so the crystal may be unstable against one.", "The hull is built from a list of measured and predicted phases of these elements, in the same method. Most of those were relaxed by a learned potential and then loosely by DFT, which in a few left the potential's cell as it was.", "In our tests the cohesive energies of 22 transition metals missed by 0.4 eV per atom on average, and a compound carries its elements' errors in proportion.", "The states at the Fermi level are averaged over about 0.1 eV.", "A label such as Ca1 counts that element's sites, in the structure's order.", "The formation energy is relative to fcc Ca, ferromagnetic fcc Ni and diamond Si.", "Our list of phases has no other structure of this formula, so none was compared."], "values": {"formation_energy_eV_per_atom": -0.486, "energy_above_hull_meV_per_atom": 3, "cohesive_energy_eV_per_atom": 4.29, "band_gap_eV": 0.0, "states_at_fermi_level_per_eV_per_atom": 0.47, "unenhanced_sommerfeld_coefficient_mJ_per_K2_per_mol_of_atoms": 1.1, "density_g_per_cm3": 4.29, "volume_Å3_per_atom": 17.68, "magnetic_order": "none", "dimensions_of_bonding": 3, "is_polar": false, "nearest_neighbours_Å": {"Ni–Si": 2.3, "Ca–Ni": 2.9}, "neighbours": {"Ca1": "8 Ni (2 at 2.90, 4 at 3.10 and 2 at 3.22 Å), 6 Si (2 at 3.32 and 4 at 3.43 Å) and 4 Ca at 3.64 Å", "Ca2": "6 Ni (4 at 2.94, 1 at 2.95 and 1 at 2.97 Å), 4 Si (1 at 3.07, 1 at 3.16 and 2 at 3.36 Å) and 5 Ca (1 at 3.40, 2 at 3.51 and 2 at 3.64 Å)", "Ni1": "2 Si at 2.35 Å, 2 Ni at 2.42 and 2.71 Å and 6 Ca (4 at 2.94, 1 at 2.97 and 1 at 3.22 Å)", "Ni2": "3 Si (2 at 2.30 and 1 at 2.33 Å), 3 Ni (1 at 2.42 and 2 at 2.44 Å) and 4 Ca (1 at 2.90, 1 at 2.95 and 2 at 3.10 Å)", "Si": "5 Ni (2 at 2.30, 1 at 2.33 and 2 at 2.35 Å) and 7 Ca at 3.07 to 3.43 Å"}, "shortest_distances_of_other_pairs_Å": {"Si–Si": 3.94}, "lowest_mixture_of_other_formulas": [{"formula": "CaNi2Si", "space_group": "P6_3/mmc", "share_of_atoms": 0.815, "formation_energy_eV_per_atom": -0.546, "structure_is_from": "the Materials Project"}, {"formula": "Ca7Ni2Si", "space_group": "R3m", "share_of_atoms": 0.185, "formation_energy_eV_per_atom": -0.233, "structure_is_from": "our own calculations"}], "energy_above_that_mixture_meV_per_atom": 3}, "structure": {"cell": {"a": 10.245, "b": 3.961, "c": 8.055, "beta": 103.2}, "sites": [["Ca", "2a", 0, 0, 0], ["Ca", "4i", 0.3808, 0, 0.6158], ["Ni", "4i", 0.0968, 0, 0.6463], ["Ni", "4i", 0.2606, 0, 0.916], ["Si", "4i", 0.3186, 0, 0.2133]], "relaxed_in": "r²SCAN", "before_relaxation": {"source": "a calculated one from the Alexandria database", "space_group": "C2/m", "cell": {"a": 10.359, "b": 3.961, "c": 8.128, "beta": 102.78}, "sites": [["Ca", "2a", 0, 0, 0], ["Ca", "4i", 0.3793, 0, 0.6167], ["Ni", "4i", 0.0939, 0, 0.644], ["Ni", "4i", 0.2612, 0, 0.9147], ["Si", "4i", 0.3208, 0, 0.2119]]}}, "notes_on_the_results": {"notes": ["The relaxed crystal is itself among the listed phases, one from Alexandria.", "No lower state came from starting with parallel or opposed spins."]}, "run_times": {"relaxation_and_ground_state": ["The learned potential PET-OMat, first guess at the structure, which DFT may not use (9 atoms): 12 s on 4 vCPUs (Intel Xeon).", "r²SCAN single point, 8 runs (9 atoms): from 11 s (200 k-points, light settings) to 41 s (200 k-points, spin-polarised, light settings) on 4 vCPUs (AMD EPYC), summing to 3.3 min.", "r²SCAN single point, 3 runs: from 11 s (9 atoms, 648 k-points) to 13 s (18 atoms, 100 k-points, spin-polarised, light settings) on 16 vCPUs (AMD EPYC), summing to 37 s.", "r²SCAN relaxation (9 atoms, 240 k-points, 6 steps): 13 s on 16 vCPUs (AMD EPYC).", "r²SCAN single point with band energies (9 atoms, 300 k-points, bands at 432 k-points): 22 s on 16 vCPUs (AMD EPYC).", "Together these used 33 vCPU-minutes."]}}